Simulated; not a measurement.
{"formula": "MgCd4Te5", "space_group": "R3m", "property": "point defect", "of": {"defect": "Li on Mg's site"}, "method": {"name": "DD-RSH-CAM supercell at one k-point, with the atoms held where r²SCAN+rVV10 left them after a search in PBEsol, and corrected for its size", "program": "VASP 6.6.1, with our DFT code for the band gap and the permittivities, and pydefect 0.10.1 for the correction", "known_error": "Four deep acceptors' levels were 0.4 to 1.2 eV deeper than measured."}, "notes": ["Charges from +1 to −1 were calculated, in a supercell of 70 atoms whose images lie 12.2 Å apart. There, at one mean-value k-point, away from Γ, VASP relaxed ten defect structures with PBEsol, and then, with r²SCAN+rVV10, the best at each charge that the defect held. A relaxation stops, often at its first step in the second functional, once it is predicted to gain under 4 meV more in the first or 8 meV in the second, and that gain is counted. One that runs out of steps may have up to 50 meV left. The size correction (after Kumagai and Oba) uses a static permittivity of 9.6 to 9.8 by axis.", "VASP then ran DD-RSH-CAM on four of the defect's structures and on the perfect cell, with the atoms held. Those are the states that were stable in r²SCAN or might become so, and the hybrid hasn't tested any other charge. The valence-band top is the perfect cell's highest level, moved by r²SCAN's step from its k-point to the true top, and the gap of 2.2 eV is DD-RSH-CAM's by our DFT code. These values leave out spin–orbit coupling, which narrows the ground state's gap by 0.26 eV. DD-RSH-CAM's share of exact exchange falls from 100% at short range to 14% at long range, which is the inverse of the crystal's electronic permittivity, and is half way between at 0.4 Å.", "The remaining notes are on the crystal's structure and ground state.", "The gap in r²SCAN+rVV10 is typically 20 to 30% too narrow, by our tests.", "With spin–orbit coupling a gap in r²SCAN+rVV10 is usually too narrow, so it needn't be nearer the real one than the gap without."], "caution": "Some of these results are doubtful; see the notes after them.", "values": {"stable_charges": null, "transition_levels": null}, "structure": {"cell": {"a": 4.601, "c": 56.287}, "sites": [["Mg", "3a", 0, 0, 0], ["Cd", "3a", 0, 0, 0.1998], ["Cd", "3a", 0, 0, 0.3991], ["Cd", "3a", 0, 0, 0.6001], ["Cd", "3a", 0, 0, 0.7995], ["Te", "3a", 0, 0, 0.1496], ["Te", "3a", 0, 0, 0.3488], ["Te", "3a", 0, 0, 0.5499], ["Te", "3a", 0, 0, 0.7493], ["Te", "3a", 0, 0, 0.9504]], "relaxed_in": "r²SCAN+rVV10", "starting_structure": "a calculated one from the Alexandria database"}, "ground_state": {"method": "r²SCAN+rVV10", "program": "our DFT code", "energy_above_hull_meV_per_atom": 1, "magnetic_order": "none"}, "notes_on_the_results": {"notes": ["Its levels in DD-RSH-CAM aren't settled, since not every run finished soundly.", "Counting from the valence-band top, the study from r²SCAN+rVV10's energies, in HSE06's gap of 1.8 eV, has (0/−1) shallow, about 0.089 eV from the valence-band top by a hydrogen-like model.", "These further numbers aren't settled. By DD-RSH-CAM's own states, at +1, 0 and −1, the metastable (0/−1) lies 0.09 eV above the valence-band top, and (+1/−1) lies 0.29 eV above the valence-band top. The energy of so spread a hole depends on the cell. At its one k-point, the perfect crystal's highest filled level lies 0.12 eV below the valence-band top, and the hole gains up to 0.19 eV by exchange with itself."]}, "run_times": {"this_property": ["Our DFT code, r²SCAN DFPT permittivity and Born charges with their ground state (10 atoms, 100 k-points, further k-points of its own for the field's response): 88 s on 16 vCPUs (AMD EPYC).", "Our DFT code, RPA@r²SCAN dielectric matrix at one q-point with its ground state (10 atoms, 4 k-points, 1,435 empty bands, 150 eV screening cutoff): 39 s on 16 vCPUs (AMD EPYC).", "Our DFT code, DD-RSH-CAM single point (10 atoms, 49 k-points): 1.8 min on 16 vCPUs (AMD EPYC).", "Our DFT code, r²SCAN single point, 2 runs (10 atoms): 10 s (25 k-points) and 19 s (128 k-points) on 4 vCPUs (AMD EPYC).", "Our DFT code, r²SCAN single point with band energies, 3 runs (10 atoms): from 15 s (25 k-points, bands at 7 k-points) to 30 s (64 k-points, bands at 4 k-points) on 4 vCPUs, summing to 71 s.", "Our DFT code, HSE06 single point (10 atoms, 49 k-points): 62 s on 16 vCPUs (AMD EPYC).", "Our DFT code, r²SCAN DFPT Γ-point phonons, permittivity and Born charges with their ground state (10 atoms, 100 k-points, further k-points of its own for the field's response): 2.1 min on 16 vCPUs (AMD EPYC).", "pydefect, finite-size charge corrections, 14 runs: 2 to 4 s each on 4 vCPUs (AMD EPYC), summing to 38 s.", "Its runs, timed or not, include those on the perfect crystal, and the semilocal search for the defect's structures."]}}